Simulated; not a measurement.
{"formula": "Rb3AlBi2", "space_group": "Ibam", "property": "refractive index and optical absorption", "method": {"name": "r²SCAN+rVV10 by independent particles, moved to HSE06's gap, without excitons, local fields, phonons or spin–orbit coupling", "program": "dft", "known_error": "In our test on PbTe, whose gap spin–orbit coupling nearly closes, this method falsely made it a solar cell of 28% efficiency."}, "notes": ["If p, d or f levels of Bi form a band edge, spin–orbit coupling mixes them, which can brighten a weak or forbidden transition, though not one that parity forbids.", "The onsets share the error of HSE06's gap. In our tests on 56 compounds of Tl, Pb or Bi, HSE06 without spin–orbit coupling missed the measured gap by 0.5 eV on average, and was usually too wide.", "The remaining notes are on the crystal's structure and ground state.", "The ground state's two gaps alone don't show whether spin–orbit coupling has inverted the bands.", "Without spin–orbit coupling, the gap in r²SCAN+rVV10 of a compound of Pb, Bi or Po can be far wider than the real one, as it is in PbTe and Bi₂Te₃.", "With spin–orbit coupling a gap in r²SCAN+rVV10 is usually too narrow, unless the bands are inverted, so it needn't be nearer the real one than the gap without."], "caution": "Some of these results are doubtful; see the notes after them.", "structure": {"cell": {"a": 8.874, "b": 15.549, "c": 7.418}, "sites": [["Rb", "4a", 0, 0, 0.25], ["Rb", "8j", 0.2015, 0.3257, 0], ["Al", "4b", 0.5, 0, 0.25], ["Bi", "8j", 0.1805, 0.5923, 0]], "relaxed_in": "r²SCAN+rVV10", "starting_structure": "a guess, made by putting other elements into another crystal's structure, and relaxing or resizing it with learned potentials"}, "values": {"refractive_index_at_long_wavelengths": 2.9, "electronic_permittivity": 8.42, "refractive_index_at_589_nm": 3.11, "refractive_index_at_589_nm_by_polarisation": {"along a": 3.13, "along b": 2.94, "along c": 3.26}, "birefringence_at_long_wavelengths": 0.178, "birefringence_at_589_nm": 0.321, "abbe_number": null, "onset_of_direct_absorption_at_1_per_μm_eV": 0.93, "onset_above_band_gap_eV": 0.33, "onset_of_direct_absorption_at_10_per_μm_eV": 1.65, "direct_absorption_at_589_nm_per_μm": 22, "efficiency_of_an_ideal_solar_cell_0.5_μm_thick_by_direct_absorption_percent": 15.4}, "ground_state": {"method": "r²SCAN+rVV10", "program": "dft", "energy_above_hull_meV_per_atom": 4, "magnetic_order": "none"}, "notes_on_the_results": {"notes": ["Spin–orbit coupling takes much of HSE06's gap, so this spectrum, which lacks it, may be far from the real one.", "Every transition is moved up by 0.22 eV, which makes the least direct gap 0.62 eV, as in HSE06. That is also its band gap, to within 0.02 eV.", "The transition across r²SCAN+rVV10's least direct gap, at Γ, is forbidden or nearly so: its Kane energy 2|p|²/m is under 0.01 eV. The first transition at that point whose mean Kane energy is 1 eV or more lies 0.28 eV higher.", "Direct absorption that is under 1 per μm, but can still matter in a thick piece, begins at the least direct gap of 0.62 eV.", "The polarisations' onsets lie close together: their spread, from where one reaches 1 per μm to where all do, is 0.06 eV.", "Up to 8 eV, the mean ε₂, smoothed by 0.1 eV, has a peak of 11 at 3.6 eV.", "Light of 589 nm lies above the direct gap, so the index there is the real part of a complex one, which we haven't tested and which can change fast with the wavelength. The mean index doesn't rise from 656 nm to 486, where it is 3.21 and 2.95, so it has no Abbe number.", "Sunlight (AM1.5G) offers 62.1 mA/cm² above the band gap of 0.60 eV, of which a film 500 nm thick on a mirror, with no reflection at its front, absorbs 50.6. With only the radiative loss of a perfect absorber with that gap, a film's efficiency would be 15.4%.", "Spin–orbit coupling, which is left out, narrows the least direct gap by 0.34 eV, and may move the onsets by as much. A solar cell's efficiency could be far from this one.", "Spin–orbit coupling may invert these bands, which would make this spectrum's edge false."]}, "run_times": {"this_property": ["HSE06 single point with band energies (12 atoms, 32 k-points, bands at 5 k-points): 18 s on 32 vCPUs (Intel Xeon).", "r²SCAN+rVV10 single point with independent-particle optics (12 atoms, 72 k-points, 36-point k-mesh for the optics, 145 bands, k·p interpolation between the k-points): 82 s on 4 vCPUs (Intel Xeon).", "r²SCAN+rVV10 single point with independent-particle optics (12 atoms, 72 k-points, 1 k-point for the optics, 18 empty bands): 56 s on 4 vCPUs (Intel Xeon).", "Together these used 19 vCPU-minutes."]}}